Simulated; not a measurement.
{"material": "amorphous SiO₂/largely crystalline HfO₂ with an oxide layer of Li", "family": "dipole layers between amorphous silica and largely crystalline hafnia", "design": {"dopant": "Li", "codopant": null, "share": 50}, "added_cations_1e14_per_cm2": {"Li": 7.26}, "method": "Learned potentials made this structure. NEP89 quenched the two films, and PET-MAD relaxed them, and then, with every mass set to 25 u, melted the middle of the stack at 5000 K, held it at 3200 K for 4.5 ps, cooled it to 1400 K in 9 ps and then to 100 K, and relaxed it. r²SCAN at 500 eV (PAW, Γ point, dipole correction) then relaxed it for up to 12 steps, towards 0.12 eV/Å. Atoms tagged 0 stayed where the potentials put them, and those tagged 2 moved as one body. The undoped stacks' and crystalline oxides' values were calculated beforehand in the DFT code, with the same PAW files. A threshold shift is the vacuum step of a blank, which is the same stack with a layer of HfO₂, less this stack's.", "check_against_measurements": "This method missed its check: for six elements, differences between mean shifts were 0.32 V off, where 0.25 was allowed and predicting no change gives 0.44. That supports a large change's direction, and not its size. The other quantities are unchecked. No measured shift was compared for Li.", "limits": "There is no silicon channel, gate metal or fixed charge, and the layer was put at the interface by hand. The potentials have no explicit long-range electrostatics. PET-MAD's energies favour large dipoles more than r²SCAN's do, so it probably exaggerates differences between layers. The slab's free faces can set its gap. The melt's height is fixed by an assumed volume for each oxide, which the added thickness mostly repeats.", "note": "This is one small glass. Its step scatters from glass to glass by 0.6 to 1.2 V, depending on the layer, so only the mean of many is a prediction. A state's shares are as the DFT code divides it among the atoms, and another division would give other shares.", "zero_of_the_shifts": "The blank only adds HfO₂ to HfO₂, which should shift nothing, yet its vacuum step lies 0.26 ± 0.05 V from that of the stack with no layer, for an unknown cause. So the zero of these shifts is unsure by about that much, and those from the blank were mostly more negative than the measured ones.", "threshold_shift_of_all_cells_V": {"mean": -0.852, "standard_error": 0.079, "cells": 126, "mean_from_the_stack_with_no_layer": -0.586}, "r2SCAN": {"vacuum_step_hafnia_less_silica_eV": -1.853, "slab_gap_eV": 3.759, "highest_filled_state_shares": {"O": 0.94, "Si": 0.04, "Hf": 0.0, "Li": 0.02}, "lowest_empty_state_shares": {"O": 0.41, "Si": 0.0, "Hf": 0.59, "Li": 0.0}, "threshold_shift_V": 0.024, "largest_force_left_eV_per_angstrom": 0.149, "dopants": {"Li": {"effective_coordination_number": 3.11, "oxygen_bond_angstrom": 1.939, "share_of_its_oxygens_on_Si": 0.57, "share_of_its_oxygens_on_Hf": 0.7}}, "Si_O_Si_bridges": 43, "oxygens_on_one_Si": 11, "O_O_bonds": 0}, "structure_from_the_learned_potentials": {"cell_angstrom": [10.5, 10.5, 27.0], "elements": "O O Si O O Si O O O O Si Si O Si O O Si Si Si O Si O O O Si Si O O O O Si Si O O O O Si O O O O O Si O Si Si O Si O O O O Si O O O O O O O O Si O Si Si Si O O Si O O O O O Hf O O O O O O Hf Hf Hf Hf O Hf Hf O O O O O O O Hf O Hf O O O O O O Hf O Hf Hf O O Hf O Hf O O O O O Hf Hf Hf O O Hf O O O Hf O O O Hf Hf O O Hf O O O O Hf Hf O O O Li Li Li Li O O Li Li Li O Li", "tags": "100111001101111001110010100101000110100000010100001100010110011111110101211221212111122111112222212112211222112221221111111122221112212212112222111111111111", "positions_angstrom": [[10.088, 4.952, 11.154], [4.109, 6.675, 7.234], [1.584, 4.051, 7.757], [9.308, 10.246, 11.895], [4.855, 7.118, 10.527], [2.957, 3.593, 10.404], [2.352, 7.379, 5.481], [8.678, 5.124, 7.374], [5.172, 0.208, 9.843], [8.706, 3.498, 9.446], [1.629, 8.667, 6.201], [6.546, 5.792, 12.889], [9.428, 7.706, 11.134], [1.498, 9.068, 9.363], [5.676, 7.149, 13.058], [1.655, 8.47, 7.827], [7.398, 9.168, 8.29], [2.255, 8.499, 12.245], [8.647, 1.254, 11.977], [5.014, 1.041, 12.341], [3.836, 0.393, 6.059], [2.869, 3.189, 7.289], [2.148, 7.076, 13.027], [0.127, 3.354, 7.593], [1.996, 3.222, 13.432], [7.943, 5.652, 6.01], [7.91, 9.407, 5.19], [0.011, 9.631, 9.601], [6.96, 10.434, 7.37], [1.783, 8.09, 10.671], [5.672, 6.67, 7.654], [6.789, 10.482, 5.749], [5.194, 10.15, 5.509], [3.465, 2.183, 9.831], [1.556, 9.705, 13.014], [5.534, 3.272, 6.415], [9.298, 9.183, 10.624], [0.074, 8.82, 5.713], [6.182, 8.06, 8.349], [6.534, 6.389, 6.322], [7.602, 4.289, 5.138], [2.514, 9.981, 5.807], [3.943, 3.288, 6.06], [2.535, 10.279, 9.601], [9.007, 8.393, 5.916], [5.169, 8.086, 11.82], [3.984, 0.674, 7.664], [2.973, 6.073, 6.228], [8.116, 2.613, 7.041], [3.692, 1.853, 5.305], [2.243, 3.343, 11.83], [1.897, 4.251, 9.359], [9.042, 3.619, 7.888], [3.614, 4.779, 5.405], [7.008, 1.477, 5.105], [4.273, 4.548, 10.565], [8.846, 6.849, 5.363], [3.332, 2.604, 14.123], [8.042, 3.522, 12.04], [8.65, 8.45, 7.514], [5.913, 5.393, 8.622], [3.778, 0.731, 9.241], [9.895, 2.106, 11.3], [9.284, 3.624, 10.98], [5.941, 0.298, 11.256], [5.422, 5.614, 10.203], [6.708, 5.597, 11.225], [7.285, 1.166, 11.116], [7.038, 2.917, 5.875], [7.958, 9.518, 9.731], [1.665, 5.462, 6.979], [6.272, 9.251, 11.668], [0.415, 5.868, 21.889], [8.844, 3.627, 15.615], [8.887, 4.201, 17.551], [8.055, 7.609, 19.88], [5.335, 0.614, 20.075], [1.243, 0.933, 16.46], [8.1, 2.357, 21.835], [4.085, 9.424, 18.182], [0.41, 2.368, 21.894], [2.141, 6.361, 14.877], [3.198, 7.562, 17.738], [0.046, 7.694, 17.216], [2.521, 4.276, 17.619], [0.408, 9.371, 21.895], [6.807, 4.109, 21.462], [7.452, 7.148, 17.784], [8.394, 1.565, 13.553], [9.481, 6.057, 18.233], [7.949, 5.703, 13.677], [9.421, 9.272, 18.269], [8.055, 4.106, 19.876], [8.1, 9.354, 21.84], [5.334, 4.114, 20.072], [1.557, 7.619, 21.466], [0.085, 0.616, 20.078], [8.372, 0.358, 17.732], [2.805, 7.625, 19.879], [7.155, 5.213, 17.37], [1.6, 8.966, 17.601], [8.055, 0.606, 19.882], [5.334, 7.617, 20.074], [3.444, 4.908, 15.971], [7.56, 3.483, 13.978], [0.083, 7.618, 20.079], [4.219, 2.364, 20.361], [6.806, 7.609, 21.465], [9.034, 2.308, 18.216], [1.566, 4.628, 14.079], [1.555, 0.619, 21.469], [8.104, 5.853, 21.835], [9.47, 2.363, 20.363], [0.789, 2.166, 13.823], [5.658, 2.362, 21.889], [2.851, 9.37, 21.839], [5.78, 4.52, 13.513], [6.11, 2.423, 14.956], [4.794, 1.19, 14.268], [5.212, 9.237, 16.211], [10.459, 2.179, 15.646], [5.977, 10.017, 14.608], [0.436, 7.308, 15.3], [2.709, 0.492, 17.658], [2.806, 4.117, 19.876], [2.856, 5.869, 21.83], [2.853, 2.372, 21.838], [9.472, 5.863, 20.363], [1.603, 6.292, 17.397], [8.592, 7.67, 16.348], [6.709, 9.955, 17.336], [9.468, 9.366, 20.366], [6.804, 0.609, 21.466], [5.612, 7.424, 17.078], [5.662, 5.862, 21.886], [4.223, 5.866, 20.357], [3.964, 5.745, 18.332], [0.084, 4.114, 20.078], [3.426, 7.871, 15.734], [0.607, 3.684, 17.012], [1.56, 4.116, 21.464], [4.218, 9.366, 20.365], [5.657, 9.362, 21.893], [2.806, 0.623, 19.882], [3.79, 0.228, 15.911], [0.481, 6.53, 11.303], [5.236, 5.507, 16.907], [7.774, 0.208, 14.655], [1.865, 9.923, 14.875], [9.088, 0.731, 15.953], [3.374, 2.404, 18.008], [8.622, 6.143, 10.931], [4.503, 3.964, 14.711], [9.094, 6.924, 14.573], [3.831, 8.877, 12.177], [0.671, 0.683, 12.344]]}, "structure_after_r2SCAN": {"cell_angstrom": [10.5, 10.5, 27.0], "elements": "O O Si O O Si O O O O Si Si O Si O O Si Si Si O Si O O O Si Si O O O O Si Si O O O O Si O O O O O Si O Si Si O Si O O O O Si O O O O O O O O Si O Si Si Si O O Si O O O O O Hf O O O O O O Hf Hf Hf Hf O Hf Hf O O O O O O O Hf O Hf O O O O O O Hf O Hf Hf O O Hf O Hf O O O O O Hf Hf Hf O O Hf O O O Hf O O O Hf Hf O O Hf O O O O Hf Hf O O O Li Li Li Li O O Li Li Li O Li", "tags": "100111001101111001110010100101000110100000010100001100010110011111110101211221212111122111112222212112211222112221221111111122221112212212112222111111111111", "positions_angstrom": [[9.993, 4.852, 11.23], [4.109, 6.675, 7.234], [1.584, 4.051, 7.757], [9.22, 10.184, 11.909], [4.864, 7.016, 10.548], [2.94, 3.494, 10.386], [2.352, 7.379, 5.481], [8.678, 5.124, 7.374], [5.126, 0.04, 9.836], [8.671, 3.492, 9.43], [1.629, 8.667, 6.201], [6.476, 5.554, 12.845], [9.395, 7.616, 11.166], [1.502, 9.001, 9.368], [5.719, 6.972, 13.071], [1.655, 8.47, 7.827], [7.398, 9.168, 8.29], [2.217, 8.189, 12.164], [8.587, 1.252, 11.925], [4.952, 0.84, 12.342], [3.836, 0.393, 6.059], [2.869, 3.189, 7.289], [2.076, 6.699, 12.818], [0.127, 3.354, 7.593], [1.842, 2.865, 13.338], [7.943, 5.652, 6.01], [7.91, 9.407, 5.19], [0.025, 9.544, 9.692], [6.96, 10.434, 7.37], [1.851, 7.907, 10.55], [5.672, 6.67, 7.654], [6.789, 10.482, 5.749], [5.194, 10.15, 5.509], [3.516, 2.124, 9.795], [1.373, 9.313, 12.889], [5.534, 3.272, 6.415], [9.272, 9.103, 10.661], [0.074, 8.82, 5.713], [6.182, 8.06, 8.349], [6.534, 6.389, 6.322], [7.602, 4.289, 5.138], [2.514, 9.981, 5.807], [3.943, 3.288, 6.06], [2.504, 10.239, 9.62], [9.007, 8.393, 5.916], [5.158, 7.932, 11.867], [3.984, 0.674, 7.664], [2.973, 6.073, 6.228], [8.116, 2.613, 7.041], [3.692, 1.853, 5.305], [2.199, 3.142, 11.776], [1.877, 4.198, 9.368], [9.042, 3.619, 7.888], [3.614, 4.779, 5.405], [7.008, 1.477, 5.105], [4.233, 4.475, 10.555], [8.846, 6.849, 5.363], [3.165, 2.244, 14.051], [8.032, 3.175, 11.989], [8.65, 8.45, 7.514], [5.913, 5.393, 8.622], [3.768, 0.652, 9.236], [9.893, 1.971, 11.166], [9.274, 3.499, 10.947], [5.894, 0.143, 11.245], [5.398, 5.515, 10.185], [6.696, 5.42, 11.194], [7.211, 1.026, 11.095], [7.038, 2.917, 5.875], [7.956, 9.45, 9.743], [1.665, 5.462, 6.979], [6.238, 9.107, 11.693], [0.204, 5.29, 21.629], [8.702, 3.206, 15.491], [8.636, 3.695, 17.41], [7.845, 7.031, 19.62], [5.124, 0.036, 19.815], [1.031, 0.342, 16.157], [7.889, 1.779, 21.574], [3.924, 8.856, 17.933], [0.199, 1.79, 21.634], [1.986, 5.955, 14.678], [3.069, 6.994, 17.477], [-0.112, 7.166, 16.993], [2.364, 3.691, 17.32], [0.197, 8.792, 21.635], [6.597, 3.53, 21.202], [7.225, 6.774, 17.502], [8.362, 1.373, 13.562], [9.363, 5.501, 17.994], [7.86, 5.347, 13.641], [9.258, 8.725, 18.018], [7.845, 3.528, 19.616], [7.889, 8.776, 21.58], [5.124, 3.535, 19.812], [1.347, 7.041, 21.206], [-0.126, 0.038, 19.818], [8.155, -0.246, 17.469], [2.594, 7.047, 19.619], [6.967, 4.761, 17.208], [1.444, 8.432, 17.413], [7.844, 0.027, 19.622], [5.124, 7.039, 19.814], [3.301, 4.481, 15.725], [7.402, 3.216, 13.934], [-0.128, 7.04, 19.819], [4.009, 1.786, 20.101], [6.595, 7.031, 21.205], [8.818, 1.72, 17.949], [1.296, 4.243, 13.969], [1.345, 0.04, 21.209], [7.894, 5.275, 21.575], [9.26, 1.785, 20.103], [0.662, 1.763, 13.641], [5.448, 1.784, 21.629], [2.64, 8.792, 21.579], [5.644, 4.29, 13.369], [5.91, 2.219, 14.914], [4.669, 0.875, 14.264], [5.025, 8.708, 15.958], [10.217, 1.638, 15.406], [5.927, 9.732, 14.56], [0.372, 7.125, 15.047], [2.48, -0.081, 17.39], [2.595, 3.538, 19.616], [2.645, 5.29, 21.57], [2.642, 1.794, 21.578], [9.262, 5.284, 20.103], [1.443, 5.775, 17.01], [8.473, 7.102, 16.086], [6.619, 9.032, 17.228], [9.258, 8.787, 20.106], [6.594, 0.03, 21.206], [5.367, 6.828, 16.751], [5.451, 5.284, 21.626], [4.012, 5.287, 20.097], [3.77, 5.17, 18.093], [-0.126, 3.535, 19.818], [3.261, 7.463, 15.484], [0.495, 3.062, 16.779], [1.35, 3.538, 21.204], [4.008, 8.788, 20.104], [5.447, 8.784, 21.632], [2.595, 0.044, 19.622], [3.714, -0.203, 15.796], [0.475, 6.378, 11.264], [5.098, 4.936, 16.7], [7.782, -0.342, 14.217], [1.188, 9.1, 14.765], [8.892, 0.095, 15.721], [3.195, 1.846, 17.766], [8.58, 6.059, 10.862], [4.38, 3.619, 14.488], [9.073, 6.609, 14.329], [3.784, 8.629, 12.297], [0.597, 0.349, 12.209]]}, "run_times": ["melt and quench of 2 cells with the learned potential PET-MAD, 64 runs (156 atoms): 1,979 to 5,468 s each on 4 vCPUs (AMD EPYC, Intel Xeon).", "r²SCAN relaxation, 126 runs (156 atoms): 79 to 797 s each on 16 vCPUs (AMD EPYC, Intel Xeon).", "HSE06 single point, 4 runs (156 atoms): 360 to 636 s each on 16 vCPUs (AMD EPYC, Intel Xeon)."]}